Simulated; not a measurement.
{"formula": "SrAu2O4", "space_group": "I4_1/a", "property": "point defect", "of": {"defect": "interstitial Au"}, "method": {"name": "HSE06 supercell at one k-point, with the atoms held where r²SCAN left them after a search in PBEsol, and corrected for its size", "program": "VASP 6.6.1, with our DFT code for the band gap and the permittivities, and pydefect 0.10.1 for the correction", "known_error": "This sort of defect wasn't checked systematically, but donors' levels deeper than 0.1 eV were 0.3 eV from measured ones on average, and anion vacancies' 0.5 eV."}, "notes": ["Charges from +3 to −1 were calculated, in a supercell of 70 atoms whose images lie 10.2 Å apart. There, at one mean-value k-point, away from Γ, VASP relaxed 13 defect structures with PBEsol, and then, with r²SCAN, the best at each charge that the defect held. A relaxation stops, often at its first step in the second functional, once it is predicted to gain under 4 meV more in the first or 8 meV in the second, and that gain is counted. One that runs out of steps may have up to 50 meV left. The size correction (after Kumagai and Oba) uses a static permittivity of 8.9 to 10.8 by axis.", "Where Au has a partly filled d or f shell, its levels are less sure, since its structures and spins come from semilocal functionals, and a hybrid too can misplace such a shell.", "Each charge's spin was chosen at a k-point that splits degenerate levels, and in PBEsol unless another came close there, so a higher one may be the true one. Only its likeliest places were calculated, so a lower one may have been missed. Only the nearest neighbours are listed, so longer bonds may be left out.", "The remaining notes are on the crystal's structure and ground state.", "In our tests on compounds of Rh, Ir, Pd, Pt or Au with oxygen or a halogen, the gap in r²SCAN was typically 30 to 50% narrower than HSE06's, which may itself be too wide.", "With spin–orbit coupling a gap in r²SCAN is usually too narrow, so it needn't be nearer the real one than the gap without."], "caution": "Some of these results are doubtful; see the notes after them.", "structure": {"origin_choice": 2, "cell": {"a": 6.213, "c": 10.188}, "sites": [["Sr", "4a", 0, 0.25, 0.125], ["Au", "8d", 0, 0, 0.5], ["O", "16f", 0.151, 0.4692, 0.3268]], "relaxed_in": "r²SCAN", "starting_structure": "a measured one from the Crystallography Open Database"}, "values": {"host_band_gap_eV": 3.25, "stable_charges": [1, 0, -1], "transition_levels": [{"charges": "+1/0", "above_valence_band_eV": 2.56, "below_conduction_band_eV": 0.7}, {"charges": "0/-1", "above_valence_band_eV": 2.95, "below_conduction_band_eV": 0.3}]}, "ground_state": {"method": "r²SCAN", "program": "our DFT code", "energy_above_hull_meV_per_atom": 0, "magnetic_order": "none"}, "notes_on_the_results": {"notes": ["VASP then ran HSE06 on five of the defect's structures and on the perfect cell, with the atoms held. Those are the states that were stable in r²SCAN or might become so, with any other spin that lay lowest in PBEsol but that neither of the two could hold, and the hybrid hasn't tested any other charge. The valence-band top is the perfect cell's highest level, moved by r²SCAN's step from its k-point to the true top, and the gap of 3.3 eV is HSE06's by our DFT code. These values leave out spin–orbit coupling, which narrows the ground state's gap by 0.11 eV.", "As the Fermi level rises through the gap, the defect's charge goes from +1 to 0, then −1. (+1/0) lies 2.56 eV above the valence-band top and 0.70 eV below the conduction-band bottom. (0/−1) lies 2.95 eV above the valence-band top and 0.30 eV below the conduction-band bottom.", "Counting from the valence-band top, the study from r²SCAN's energies, in the same gap, has (+1/0) at 2.42 eV; (0/−1) unsettled at 2.97 eV. That study's energy at a charge of 0 isn't plain r²SCAN's, whose self-interaction tends to spread a carrier. The trapped electron's energy is taken from its orbital, as calculated in the same structure without that carrier. Not all of that study's levels are settled.", "At a charge of +1, it has 2 O at 1.99 Å, and one Sr atom has moved 0.8 Å away from it. At a charge of 0, with one unpaired electron and 48% of the atoms' spin on one Au, it has 2 O at 1.98 to 2.01 Å, and one Sr atom has moved 0.7 Å away from it. At a charge of −1, with two unpaired electrons and 48% of the atoms' spin on two Au, it has 2 O at 2.00 Å.", "With self-interaction taken out, the study in r²SCAN traps an electron 0.83 eV from the conduction-band bottom, at a charge of 0. Methods can differ by half an eV or more on such a carrier, even on one structure.", "HSE06 often makes so wide a gap too narrow, by a few tenths of an eV or, in the widest, by over 2 eV, so levels may lie further from one edge or both than is given, and one just inside the true gap may be missed."]}, "run_times": {"this_property": ["Our DFT code, r²SCAN single point (14 atoms, 4×4×4 k-mesh): 8 s on 4 vCPUs (AMD EPYC).", "Our DFT code, HSE06 single point with band energies (14 atoms, 4×4×4 k-mesh, bands at 2 k-points): 44 s on 16 vCPUs (AMD EPYC).", "Our DFT code, r²SCAN single point with band energies (14 atoms, 5×5×5 k-mesh, bands at 4 k-points): 10 s on 4 vCPUs (AMD EPYC).", "Our DFT code, r²SCAN DFPT Γ-point phonons, permittivity and Born charges with their ground state (14 atoms, 75 k-points, further k-points of its own for the field's response): 20 s on 16 vCPUs (AMD EPYC).", "pydefect, finite-size charge corrections, 24 runs: 2 to 3 s each on 4 vCPUs, summing to 51 s.", "Its runs, timed or not, include those on the perfect crystal, and the semilocal search for the defect's structures."]}}